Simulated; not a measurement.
{"formula": "Tm3Ru", "space_group": "Pnma", "property": "Bader charges", "method": {"name": "r²SCAN, with Bader's analysis of the density", "program": "our DFT code", "known_error": "In our tests on ten compounds of lanthanides with 4f in the core, our DFT code's charge on the lanthanide was 0.03 to 0.08 e higher than VASP's, and no other element's differed by more."}, "notes": ["Sites are numbered by element in the order of the structure's list, and are given only where an element's atoms differ by 0.05 e or more.", "A Bader charge is not an oxidation state: in a salt it's usually smaller, and in an alloy it also counts how the atoms share the space.", "Our own script averages the atoms' charges, and gives any maximum of the density on a bond between two like atoms of a non-metal or metalloid to those atoms.", "Electrons between the atoms, as in an electride, count as an atom's unless the density has a maximum there.", "The remaining notes are on the crystal's structure and ground state.", "Tm is calculated as trivalent, with its 4f electrons held in the core, so their moment and levels are left out. Its PAW file is pslibrary's, regenerated with an added f projector that was set by agreement with VASP."], "structure": {"cell": {"a": 7.191, "b": 8.942, "c": 6.191}, "sites": [["Tm", "4c", 0.0431, 0.25, 0.1295], ["Tm", "8d", 0.1759, 0.064, 0.6694], ["Ru", "4c", 0.3859, 0.25, 0.9667]], "relaxed_in": "r²SCAN", "starting_structure": "a calculated one from the Materials Project"}, "values": {"mean_charges_e": {"Tm": 0.93, "Ru": -2.8}, "charges_of_unlike_sites_e": {"Tm1": 0.9, "Tm2": 0.95}, "mean_basin_volumes_Å3": {"Tm": 21.7, "Ru": 34.5}}, "ground_state": {"method": "r²SCAN", "program": "our DFT code", "energy_above_hull_meV_per_atom": 0, "magnetic_order_without_4f_moments": "none"}, "run_times": {"this_property": ["Our DFT code, r²SCAN single point with Bader charges (16 atoms, 240 k-points): 25 s on 16 vCPUs (AMD EPYC)."]}}